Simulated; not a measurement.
{"material": "amorphous SiO₂/largely crystalline HfO₂ with an oxide layer of 75% Ac and 25% Y", "family": "dipole layers between amorphous silica and largely crystalline hafnia", "design": {"dopant": "Y", "codopant": "Ac", "share": 75}, "added_cations_1e14_per_cm2": {"Ac": 5.44, "Y": 1.81}, "method": "Learned potentials made this structure. NEP89 quenched the two films, and PET-MAD relaxed them, and then, with every mass set to 25 u, melted the middle of the stack at 5000 K, held it at 3200 K for 4.5 ps, cooled it to 1400 K in 9 ps and then to 100 K, and relaxed it. r²SCAN at 500 eV (PAW, Γ point, dipole correction) then relaxed it for up to 12 steps, towards 0.12 eV/Å. Atoms tagged 0 stayed where the potentials put them, and those tagged 2 moved as one body. The undoped stacks' and crystalline oxides' values were calculated beforehand in the DFT code, with the same PAW files. A threshold shift is the vacuum step of a blank, which is the same stack with a layer of HfO₂, less this stack's.", "check_against_measurements": "This method missed its check: for six elements, differences between mean shifts were 0.32 V off, where 0.25 was allowed and predicting no change gives 0.44. That supports a large change's direction, and not its size. The other quantities are unchecked. No measured shift was compared for Ac. Measured with Y alone, in other stacks: −0.14 V for 0.1 nm of its oxide, and −0.22 V for 0.7 nm (Zheng et al., IEEE Transactions on Electron Devices, 2022).", "limits": "There is no silicon channel, gate metal or fixed charge, and the layer was put at the interface by hand. The potentials have no explicit long-range electrostatics. PET-MAD's energies favour large dipoles more than r²SCAN's do, so it probably exaggerates differences between layers. The slab's free faces can set its gap. The melt's height is fixed by an assumed volume for each oxide, which the added thickness mostly repeats.", "note": "This is one small glass. Its step scatters from glass to glass by 0.6 to 1.2 V, depending on the layer, so only the mean of many is a prediction. A state's shares are as the DFT code divides it among the atoms, and another division would give other shares.", "zero_of_the_shifts": "The blank only adds HfO₂ to HfO₂, which should shift nothing, yet its vacuum step lies 0.26 ± 0.05 V from that of the stack with no layer, for an unknown cause. So the zero of these shifts is unsure by about that much, and those from the blank were mostly more negative than the measured ones.", "threshold_shift_of_all_cells_V": {"mean": -0.555, "standard_error": 0.07, "cells": 128, "mean_from_the_stack_with_no_layer": -0.291}, "r2SCAN": {"vacuum_step_hafnia_less_silica_eV": -0.436, "slab_gap_eV": 3.84, "highest_filled_state_shares": {"Si": 0.0, "O": 0.93, "Hf": 0.03, "Y": 0.0, "Ac": 0.04}, "lowest_empty_state_shares": {"Si": 0.12, "O": 0.63, "Hf": 0.02, "Y": 0.01, "Ac": 0.22}, "threshold_shift_V": -0.959, "largest_force_left_eV_per_angstrom": 0.05, "dopants": {"Ac": {"effective_coordination_number": 5.97, "oxygen_bond_angstrom": 2.553, "share_of_its_oxygens_on_Si": 0.42, "share_of_its_oxygens_on_Hf": 0.55}, "Y": {"effective_coordination_number": 5.74, "oxygen_bond_angstrom": 2.292, "share_of_its_oxygens_on_Si": 0.58, "share_of_its_oxygens_on_Hf": 0.42}}, "Si_O_Si_bridges": 43, "oxygens_on_one_Si": 10, "O_O_bonds": 0}, "structure_from_the_learned_potentials": {"cell_angstrom": [10.5, 10.5, 30.0], "elements": "Si O O Si O O O O O O O O O O Si O O O O Si O Si O Si O O O Si O O Si O Si Si O O O O O Si O O Si Si Si Si Si O O O O O O Si Si O O O Si Si Si Si O O O O O O Si Si O O O O Hf O O Hf Hf O O Hf O O O O O Hf Hf O O Hf Hf O O Hf O O O O O Hf O O O Hf Hf Hf O O Hf O O O Hf O O O O O O O O Hf O Hf Hf Hf Hf O O O O O O O O Hf Hf Hf Hf O O O O Y Ac O Ac O O O O O Ac O O O Ac Ac O Y Ac O", "tags": "10011111001101001000000010101101100110010001010000011001001111001111100122122122222111111222112121112121222112121222112211221121211122121222111111111111111111111111", "positions_angstrom": [[5.682, 5.296, 10.049], [6.033, 1.217, 6.495], [3.886, 8.082, 8.811], [3.471, 4.556, 11.909], [6.363, 1.466, 18.633], [0.583, 6.521, 12.176], [0.061, 0.503, 9.788], [7.15, 4.708, 10.263], [4.447, 2.524, 8.221], [1.002, 2.716, 5.458], [3.317, 3.418, 12.984], [7.115, 2.068, 10.946], [8.086, 0.843, 8.18], [1.477, 7.56, 9.98], [3.244, 1.565, 8.751], [6.092, 9.52, 8.027], [2.293, 4.987, 10.862], [9.304, 9.105, 8.23], [6.905, 5.936, 6.223], [1.547, 9.244, 6.062], [5.449, 5.414, 8.474], [9.769, 4.477, 8.69], [0.288, 3.91, 7.59], [2.596, 6.413, 6.185], [6.556, 0.049, 12.81], [10.462, 9.365, 5.782], [8.29, 10.302, 10.582], [6.982, 0.121, 7.197], [3.63, 5.976, 12.809], [4.71, 4.32, 10.887], [2.14, 1.703, 6.073], [8.762, 3.771, 12.011], [4.943, 6.471, 13.708], [4.805, 9.402, 8.998], [7.857, 9.764, 6.129], [9.035, 3.222, 9.422], [1.383, 0.083, 12.049], [8.753, 5.523, 8.0], [1.642, 5.239, 5.587], [1.106, 1.236, 10.902], [5.622, 3.816, 6.322], [9.032, 7.354, 6.166], [8.516, 5.862, 6.436], [7.559, 0.744, 11.809], [4.952, 2.414, 6.671], [9.704, 2.675, 12.758], [9.152, 8.893, 6.594], [4.192, 6.049, 6.165], [2.104, 0.169, 5.521], [2.278, 7.878, 5.48], [9.487, 4.816, 5.575], [2.499, 1.702, 10.198], [0.79, 0.55, 14.765], [5.515, 5.344, 6.838], [2.284, 7.912, 8.562], [5.446, 9.275, 10.521], [2.138, 6.531, 7.74], [2.01, 1.713, 7.709], [9.092, 0.004, 9.154], [1.703, 10.265, 13.695], [1.117, 6.057, 10.725], [7.975, 3.418, 10.647], [3.814, 0.082, 8.589], [1.738, 9.137, 7.665], [10.471, 5.387, 9.831], [8.908, 1.184, 12.708], [5.581, 6.75, 10.681], [7.743, 7.974, 11.61], [6.164, 8.063, 11.413], [0.465, 4.179, 6.0], [3.65, 2.209, 5.723], [5.528, 7.864, 12.96], [7.292, 10.177, 24.476], [2.044, 3.166, 24.493], [7.141, 8.562, 20.394], [2.044, 10.17, 24.481], [4.487, 6.663, 24.542], [1.99, 8.328, 20.316], [5.916, 3.166, 23.002], [9.731, 3.17, 24.539], [7.291, 3.173, 24.469], [0.671, 10.171, 23.009], [9.733, 6.673, 24.533], [0.775, 8.548, 18.714], [0.886, 10.172, 20.866], [8.64, 8.252, 19.138], [6.307, 4.66, 18.538], [4.854, 3.144, 18.451], [10.179, 3.208, 18.866], [2.044, 6.673, 24.492], [4.488, 3.16, 24.537], [0.673, 3.172, 23.018], [2.098, 5.093, 20.294], [3.959, 1.684, 19.704], [10.057, 4.92, 22.724], [7.803, 8.461, 17.177], [2.08, 8.418, 22.529], [9.08, 1.61, 19.497], [1.164, 3.149, 20.669], [3.248, 10.338, 14.187], [7.328, 8.42, 22.524], [0.564, 6.598, 17.336], [10.055, 8.422, 22.718], [1.12, 8.716, 13.698], [2.083, 4.923, 22.536], [8.586, 8.421, 24.106], [3.336, 1.413, 24.114], [7.312, 1.325, 20.411], [0.91, 6.689, 20.949], [7.33, 4.928, 22.52], [2.154, 1.304, 20.316], [4.487, 10.163, 24.54], [6.377, 6.698, 20.8], [9.733, 10.171, 24.532], [8.583, 1.421, 24.103], [7.327, 1.421, 22.518], [4.204, 1.524, 17.142], [8.978, 4.41, 19.877], [10.056, 1.424, 22.719], [4.8, 1.414, 22.718], [0.991, 1.262, 18.655], [3.077, 6.869, 19.55], [4.805, 4.917, 22.727], [3.336, 8.413, 24.115], [4.315, 9.406, 16.84], [7.16, 4.866, 20.308], [8.583, 4.92, 24.106], [9.864, 10.063, 19.294], [5.918, 10.166, 23.007], [3.726, 4.297, 19.603], [4.286, 4.264, 16.801], [3.12, 9.854, 19.427], [2.08, 1.425, 22.53], [4.804, 8.414, 22.724], [6.691, 6.968, 16.452], [7.293, 6.672, 24.486], [6.181, 8.818, 18.574], [0.674, 6.671, 23.015], [5.922, 6.667, 23.012], [3.339, 4.914, 24.12], [4.865, 0.022, 18.508], [5.937, 10.238, 20.785], [9.353, 10.088, 17.359], [8.468, 10.111, 20.759], [0.562, 5.641, 15.595], [1.872, 6.756, 14.361], [4.687, 2.92, 14.944], [0.954, 4.981, 18.587], [8.243, 4.919, 15.58], [2.004, 7.649, 16.462], [5.91, 5.269, 14.07], [9.384, 3.299, 17.098], [7.137, 9.792, 15.777], [6.974, 2.872, 15.4], [9.94, 8.596, 11.852], [9.256, 7.087, 16.791], [6.32, 3.125, 20.862], [4.166, 7.203, 14.938], [8.748, 1.273, 15.669], [4.604, 6.605, 17.508], [0.465, 2.467, 11.72], [5.255, 9.381, 14.747], [1.988, 10.102, 16.846], [9.801, 3.126, 14.258]]}, "structure_after_r2SCAN": {"cell_angstrom": [10.5, 10.5, 30.0], "elements": "Si O O Si O O O O O O O O O O Si O O O O Si O Si O Si O O O Si O O Si O Si Si O O O O O Si O O Si Si Si Si Si O O O O O O Si Si O O O Si Si Si Si O O O O O O Si Si O O O O Hf O O Hf Hf O O Hf O O O O O Hf Hf O O Hf Hf O O Hf O O O O O Hf O O O Hf Hf Hf O O Hf O O O Hf O O O O O O O O Hf O Hf Hf Hf Hf O O O O O O O O Hf Hf Hf Hf O O O O Y Ac O Ac O O O O O Ac O O O Ac Ac O Y Ac O", "tags": "10011111001101001000000010101101100110010001010000011001001111001111100122122122222111111222112121112121222112121222112211221121211122121222111111111111111111111111", "positions_angstrom": [[5.731, 5.339, 10.038], [6.033, 1.217, 6.495], [3.886, 8.082, 8.811], [3.471, 4.588, 11.763], [6.473, 1.71, 18.301], [0.643, 6.458, 12.127], [0.096, 0.538, 9.666], [7.204, 4.768, 10.227], [4.447, 2.524, 8.221], [1.002, 2.716, 5.458], [3.231, 3.468, 12.829], [7.118, 2.115, 10.925], [8.086, 0.843, 8.18], [1.463, 7.569, 9.953], [3.244, 1.565, 8.751], [6.092, 9.52, 8.027], [2.344, 4.989, 10.645], [9.304, 9.105, 8.23], [6.905, 5.936, 6.223], [1.547, 9.244, 6.062], [5.449, 5.414, 8.474], [9.769, 4.477, 8.69], [0.288, 3.91, 7.59], [2.596, 6.413, 6.185], [6.576, 0.093, 12.738], [10.462, 9.365, 5.782], [8.347, 10.357, 10.567], [6.982, 0.121, 7.197], [3.64, 6.038, 12.576], [4.768, 4.327, 10.825], [2.14, 1.703, 6.073], [8.791, 3.838, 11.963], [4.937, 6.498, 13.527], [4.805, 9.402, 8.998], [7.857, 9.764, 6.129], [9.028, 3.219, 9.39], [1.417, 0.074, 11.872], [8.753, 5.523, 8.0], [1.642, 5.239, 5.587], [1.117, 1.26, 10.798], [5.622, 3.816, 6.322], [9.032, 7.354, 6.166], [8.516, 5.862, 6.436], [7.602, 0.799, 11.788], [4.952, 2.414, 6.671], [9.784, 2.746, 12.656], [9.152, 8.893, 6.594], [4.192, 6.049, 6.165], [2.104, 0.169, 5.521], [2.278, 7.878, 5.48], [9.487, 4.816, 5.575], [2.531, 1.757, 10.175], [0.855, 0.616, 14.514], [5.515, 5.344, 6.838], [2.284, 7.912, 8.562], [5.452, 9.329, 10.497], [2.138, 6.531, 7.74], [2.01, 1.713, 7.709], [9.112, 0.026, 9.131], [1.784, 10.278, 13.507], [1.145, 6.034, 10.666], [7.982, 3.455, 10.626], [3.814, 0.082, 8.589], [1.738, 9.137, 7.665], [10.456, 5.404, 9.806], [8.946, 1.283, 12.658], [5.64, 6.816, 10.595], [7.768, 8.027, 11.58], [6.193, 8.124, 11.371], [0.465, 4.179, 6.0], [3.65, 2.209, 5.723], [5.501, 7.925, 12.858], [7.404, 10.442, 24.125], [2.156, 3.431, 24.142], [7.244, 8.806, 20.072], [2.156, 10.436, 24.13], [4.6, 6.928, 24.191], [2.115, 8.569, 20.008], [6.029, 3.432, 22.65], [9.844, 3.435, 24.188], [7.404, 3.439, 24.118], [0.784, 10.437, 22.658], [9.845, 6.939, 24.182], [0.883, 8.736, 18.435], [0.969, 10.426, 20.534], [8.756, 8.45, 18.871], [6.406, 4.941, 18.18], [4.969, 3.364, 18.054], [10.302, 3.431, 18.566], [2.156, 6.939, 24.14], [4.6, 3.426, 24.186], [0.786, 3.438, 22.667], [2.219, 5.348, 19.963], [4.068, 1.964, 19.366], [10.169, 5.186, 22.373], [7.868, 8.74, 16.879], [2.192, 8.684, 22.178], [9.171, 1.776, 19.044], [1.28, 3.404, 20.363], [3.318, 10.318, 13.999], [7.441, 8.686, 22.173], [0.493, 6.795, 17.08], [10.167, 8.688, 22.367], [1.173, 8.739, 13.53], [2.195, 5.189, 22.185], [8.699, 8.687, 23.755], [3.448, 1.679, 23.763], [7.433, 1.594, 20.048], [0.999, 6.939, 20.609], [7.442, 5.194, 22.169], [2.276, 1.548, 19.967], [4.599, 10.429, 24.189], [6.475, 6.947, 20.474], [9.845, 10.437, 24.181], [8.695, 1.686, 23.752], [7.439, 1.687, 22.167], [4.331, 1.644, 16.818], [9.045, 4.53, 19.635], [10.168, 1.69, 22.368], [4.912, 1.68, 22.367], [1.118, 1.546, 18.319], [3.26, 7.119, 19.366], [4.918, 5.183, 22.376], [3.448, 8.678, 23.764], [4.352, 9.489, 16.671], [7.244, 5.109, 19.956], [8.696, 5.186, 23.755], [9.963, 10.252, 19.002], [6.03, 10.432, 22.656], [3.789, 4.578, 19.111], [4.429, 4.368, 16.4], [3.214, 10.135, 19.177], [2.192, 1.691, 22.179], [4.916, 8.68, 22.373], [6.555, 7.614, 15.836], [7.406, 6.938, 24.134], [6.315, 9.062, 18.274], [0.786, 6.937, 22.664], [6.035, 6.933, 22.661], [3.451, 5.18, 23.769], [4.967, 0.245, 18.217], [6.045, 10.517, 20.446], [9.545, 10.151, 17.044], [8.557, 10.37, 20.442], [0.464, 5.809, 15.365], [1.924, 6.78, 14.187], [4.881, 2.897, 14.587], [1.016, 5.234, 18.313], [8.373, 5.105, 15.13], [2.006, 7.73, 16.244], [5.954, 5.313, 13.749], [9.482, 3.636, 16.85], [7.201, 10.201, 15.649], [7.157, 3.055, 15.088], [10.018, 8.581, 11.737], [9.135, 7.195, 16.533], [6.4, 3.384, 20.513], [4.109, 7.125, 14.766], [8.914, 1.516, 15.578], [4.648, 6.759, 17.241], [0.47, 2.507, 11.558], [5.433, 9.364, 14.706], [2.063, 10.255, 16.574], [10.03, 3.268, 14.106]]}, "run_times": ["melt and quench of 2 cells with the learned potential PET-MAD, 64 runs (164 atoms): 2,298 to 8,428 s each on 4 vCPUs (AMD EPYC, Intel Xeon).", "r²SCAN relaxation, 128 runs (164 atoms): 363 to 3,059 s each on 16 vCPUs (AMD EPYC, Intel Xeon).", "HSE06 single point, 4 runs (164 atoms): 1,008 to 1,417 s each on 16 vCPUs (AMD EPYC, Intel Xeon)."]}